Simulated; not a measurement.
{"formula": "La2CoNiSi4", "space_group": "Amm2", "property": "plasma frequency and Fermi velocity", "method": {"name": "r²SCAN", "program": "The DFT code and BoltzTraP2 26.3.1", "known_error": "In our tests on 28 metals, its plasma frequencies missed the measured ones by 13% in the median and were mostly too high, most of all in the magnets Fe and FeSn, at 1.7 and 2.6 times the measured."}, "notes": ["BoltzTraP2 interpolated the bands from 4428 irreducible k-points. The sums over the Fermi surface are at 300 K, without spin–orbit coupling, averaged over magnetic domains. The plasma frequency is Drude's, unscreened. All electrons are taken to have one mean free path λ, which isn't calculated. Correlations that make electrons heavier are left out.", "These are the figures of the magnetic order that is given, and can change much with that order.", "The remaining notes are on the crystal's structure and ground state.", "r²SCAN puts the magnetic metals Cr, Fe and Co too low in energy beside many of their compounds, so one that has been made can seem unstable, most of all where that element is among its competing phases."], "caution": "The crystal's structure or ground state is in some doubt; see the notes after the results.", "values": {"plasma_frequency_eV": 2.98, "rms_fermi_velocity_1e5_m_per_s": 3.61, "resistivity_times_mean_free_path_1e-16_ohm_m2": 21.8, "lowest_plasma_frequency_eV": 1.86, "highest_plasma_frequency_eV": 3.65, "resistivity_times_mean_free_path_along_best_axis_1e-16_ohm_m2": 15.0, "resistivity_times_mean_free_path_along_worst_axis_1e-16_ohm_m2": 47.4}, "structure": {"cell": {"a": 4.093, "b": 4.234, "c": 16.591}, "sites": [["La", "2a", 0, 0, 0], ["La", "2b", 0.5, 0, 0.2163], ["Co", "2a", 0, 0, 0.7903], ["Ni", "2b", 0.5, 0, 0.4267], ["Si", "2a", 0, 0, 0.3573], ["Si", "2a", 0, 0, 0.6512], ["Si", "2b", 0.5, 0, 0.567], ["Si", "2b", 0.5, 0, 0.857]], "relaxed_in": "r²SCAN", "starting_structure": "a calculated one from the Open Quantum Materials Database"}, "ground_state": {"method": "r²SCAN", "program": "dft", "energy_above_hull_meV_per_atom": 18, "magnetic_order": "antiferromagnetic", "kind_of_order_is_decided_in_this_method": false}, "notes_on_the_results": {"notes": ["The plasma frequency is 3.65 eV along a, 3.14 along b and 1.86 along c, with a root mean square of 2.98. On their own k-mesh, these sums have 0.47 states per eV and atom at the Fermi level.", "The resistivity times λ is 15.0 × 10⁻¹⁶ Ω m² along a, 20.1 along b and 47.4 along c, with a harmonic mean of 21.8.", "The remaining notes are on the crystal's structure and ground state.", "The magnetic order is undecided, since the lowest states are too close to rank with confidence. Only some starts reach its moments, and DFT often gives such a metal moments that the real one lacks, so this one's may not be real."]}, "run_times": {"this_property": ["r²SCAN single point with band energies, 18 runs (16 atoms, 288 k-points, spin-polarised): from 2.0 min (bands at 86 k-points) to 3.1 min (bands at 320 k-points) on 16 vCPUs (AMD EPYC), summing to 46 min.", "BoltzTraP2, band interpolation and Boltzmann transport, 4 runs (16 atoms, 14 bands): from 4 s (86 irreducible k-points) to 15 s (1,505 irreducible k-points) on 4 vCPUs, summing to 31 s.", "BoltzTraP2, band interpolation and Boltzmann transport (16 atoms, 14 bands, 4,428 irreducible k-points): 61 s on 32 vCPUs (AMD EPYC).", "Together these used 13 vCPU-hours."]}}